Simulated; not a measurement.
{"formula": "Cu2FeInS4", "space_group": "I-42m", "property": "phonon spectrum", "method": {"name": "harmonic phonons by finite displacements in r²SCAN", "program": "The DFT code for the forces and phonopy 4.13 for the dynamical matrices, with our own scripts for the force constants, their interpolation and the sums", "known_error": "In our tests of r²SCAN on magnetic insulators, mostly with a U, the highest optical frequency at Γ, without any longitudinal shift, was typically 1% from the measured one and at worst 35% (17 crystals), and the entropy, which lacks the spins' part, up to 22% too low (4). Those tests had phonopy's usual interpolation, and not this one, which hasn't been tested against measurement. It's least sure for the softest sound waves, which it can make too stiff or too soft, and so for the displacements, above all in layers, chains or molecules."}, "notes": ["The force constants are from frozen waves at 6 distinct wavevectors, on a superlattice that is at least 10 Å across.", "Its magnetic state has less symmetry than its space group, as has any distortion that comes with it, which can split modes, and where it makes two kinds of one named point, the softer is listed.", "The LO–TO splitting is from Born charges and ε∞ found by perturbation theory with PBEsol+U, on the crystal as relaxed in PBEsol+U, with a U of 3.5 eV on Fe, so the longitudinal modes and the highest frequency are less sure than the rest.", "The optical frequencies at Γ are without the shift of the longitudinal modes.", "The sums over the modes are given whether or not the crystal survives to each temperature, and leave out anharmonicity, thermal expansion and the spins' part.", "An instability between the calculated wavevectors could be missed, as could a weak one to a uniform strain.", "The Debye temperature is that of a Debye spectrum with the same mean frequency, and can lie far from the usual one, which rests on the sound waves.", "Wavevectors q are in the reciprocal axes of the conventional cell.", "The remaining notes are on the crystal's structure and ground state.", "r²SCAN can choose the wrong magnetic order, or give one to a crystal that really has none."], "caution": "The crystal's structure or ground state is in some doubt; see the notes after the results.", "values": {"has_imaginary_modes": false, "highest_frequency_cm-1": 359, "optical_frequencies_at_gamma_cm-1": [76, 77, 83, 96, 105, 106, 159, 170, 171, 250, 250, 278, 290, 296, 305, 305, 307, 320, 329, 330, 348], "highest_longitudinal_frequency_at_gamma_cm-1": 354, "frequencies_at_zone_boundary_cm-1": {"q = (1/2, 1/2, 0)": [55, 60, 60, 62, 66, 78, 91, 99, 141, 160, 162, 163, 250, 256, 270, 285, 290, 299, 304, 309, 327, 330, 334, 359], "q = (1/2, 0, 1/2)": [57, 69, 74, 76, 84, 89, 102, 103, 128, 150, 159, 163, 259, 264, 271, 274, 292, 298, 301, 309, 323, 337, 350, 351], "q = (0, 0, 1)": [60, 61, 66, 66, 73, 81, 97, 98, 120, 139, 176, 178, 253, 253, 269, 281, 298, 300, 301, 307, 328, 330, 330, 358]}, "dispersion_cm-1": {"(ζ, 0, 0)": {"ζ = 0": [0, 0, 0, 77, 77, 83, 96, 106, 106, 159, 170, 171, 250, 254, 278, 290, 296, 305, 307, 311, 320, 330, 341, 348], "ζ = 1/4*": [39, 43, 68, 78, 80, 87, 89, 104, 108, 160, 164, 167, 254, 261, 273, 282, 294, 301, 306, 312, 320, 334, 346, 347], "ζ = 1/2*": [59, 69, 70, 73, 89, 93, 100, 102, 126, 153, 155, 165, 260, 266, 266, 277, 295, 295, 302, 308, 324, 337, 347, 352], "ζ = 3/4*": [62, 66, 72, 74, 74, 87, 97, 99, 127, 143, 168, 173, 255, 256, 268, 286, 291, 298, 299, 308, 323, 333, 345, 353], "ζ = 1": [60, 61, 66, 66, 73, 81, 97, 98, 120, 139, 176, 178, 253, 253, 269, 281, 298, 300, 301, 307, 328, 330, 330, 358]}, "(ζ, ζ, 0)": {"ζ = 0": [0, 0, 0, 77, 77, 83, 96, 106, 106, 159, 170, 171, 250, 254, 278, 290, 296, 305, 307, 311, 320, 330, 341, 348], "ζ = 1/8*": [23, 31, 54, 75, 83, 83, 92, 103, 108, 159, 167, 169, 251, 259, 275, 286, 294, 303, 307, 314, 319, 330, 345, 347], "ζ = 1/4*": [41, 57, 70, 77, 83, 92, 93, 95, 112, 159, 162, 166, 253, 267, 269, 279, 292, 298, 309, 313, 321, 330, 343, 352], "ζ = 3/8*": [52, 64, 65, 73, 73, 81, 84, 101, 132, 158, 163, 164, 253, 258, 273, 280, 292, 295, 309, 310, 324, 330, 338, 357], "ζ = 1/2": [55, 60, 60, 62, 66, 78, 91, 99, 141, 160, 162, 163, 250, 256, 270, 285, 290, 299, 304, 309, 327, 330, 334, 359]}, "(0, 0, ζ)": {"ζ = 0": [0, 0, 0, 76, 77, 83, 96, 105, 106, 160, 170, 171, 250, 250, 278, 290, 304, 305, 305, 307, 320, 329, 330, 354], "ζ = 1/4*": [21, 21, 36, 76, 76, 82, 95, 104, 104, 158, 171, 172, 250, 251, 276, 292, 299, 305, 305, 308, 324, 329, 330, 354], "ζ = 1/2*": [39, 39, 68, 74, 74, 78, 95, 101, 101, 155, 173, 175, 251, 252, 273, 290, 295, 303, 303, 308, 328, 329, 330, 355], "ζ = 3/4*": [53, 53, 70, 70, 74, 81, 98, 99, 107, 147, 176, 177, 252, 252, 270, 283, 297, 301, 301, 307, 329, 330, 330, 357], "ζ = 1": [60, 61, 66, 66, 73, 81, 97, 98, 120, 139, 176, 178, 253, 253, 269, 281, 298, 300, 301, 307, 328, 330, 330, 358]}}, "density_of_states": {"bin_width_cm-1": 20, "percent_of_modes": [0, 1, 5, 13, 12, 4, 2, 5, 7, 0, 0, 0, 6, 8, 11, 9, 9, 8]}, "mean_frequency_cm-1": 202, "mean_frequency_by_element_cm-1": {"Cu": 120, "Fe": 193, "In": 120, "S": 265}, "debye_temperature_of_the_mean_frequency_K": 387, "widest_gap_cm-1": 72, "branch_groups": [{"branches": 12, "range_cm-1": [0, 178], "kinetic_energy_percent": {"Cu": 45, "In": 21, "S": 17, "Fe": 17}}, {"branches": 12, "range_cm-1": [250, 359], "kinetic_energy_percent": {"S": 83}}], "zero_point_energy_meV_per_atom": 37.5, "vibrational_free_energy_meV_per_atom": {"50 K": 37, "100 K": 33, "200 K": 15, "298 K": -12, "600 K": -139, "1000 K": -366}, "vibrational_entropy_J_per_K_mol_atoms": {"50 K": 3.9, "100 K": 10.8, "200 K": 22.7, "298 K": 31.4, "600 K": 47.9, "1000 K": 60.5}, "isochoric_heat_capacity_J_per_K_mol_atoms": {"50 K": 6.9, "100 K": 13.5, "200 K": 20.4, "298 K": 22.7, "600 K": 24.3, "1000 K": 24.7}, "isochoric_specific_heat_at_298_K_J_per_g_K": 0.426, "mean_on_site_force_constant_N_per_m": {"Cu": 68, "Fe": 158, "In": 147, "S": 146}, "rms_displacement_along_one_axis_at_298_K_Å": {"Cu": 0.123, "Fe": 0.098, "In": 0.105, "S": 0.099}, "rms_displacement_along_one_axis_at_0_K_Å": {"Cu": 0.053, "Fe": 0.046, "In": 0.042, "S": 0.051}, "rms_displacement_by_axis_at_298_K_Å": {"Cu": {"c": 0.128, "perpendicular to c": 0.121}, "Fe": {"c": 0.098, "perpendicular to c": 0.097}, "In": {"c": 0.107, "perpendicular to c": 0.104}, "S": {"c": 0.097, "perpendicular to c": 0.1}}}, "structure": {"cell": {"a": 5.418, "c": 10.717}, "sites": [["Cu", "4d", 0, 0.5, 0.25], ["Fe", "2a", 0, 0, 0], ["In", "2b", 0, 0, 0.5], ["S", "8i", 0.234, 0.234, 0.1324]], "relaxed_in": "r²SCAN", "starting_structure": "a calculated one from the Alexandria database"}, "ground_state": {"method": "r²SCAN", "program": "dft", "energy_above_hull_meV_per_atom": 21, "magnetic_order": "antiferromagnetic"}, "notes_on_the_results": {"notes": ["For the interpolation, each force constant, apart from the dipoles' part, which is summed by Ewald's method, is shared among its pair's periodic images, with weights that fall as the seventh power of their distance, and the shares are then adjusted to meet Born and Huang's conditions of rotational invariance and zero stress. That leaves the modes at the superlattice's own wavevectors as they were calculated.", "The zone's boundary is listed only where a wave doubles the cell. The softest mode there has 53% of its kinetic energy on In, 27% on Cu and 19% on S. In moves furthest.", "The forces are those of its calculated antiferromagnetic order at 0 K.", "The dispersion's lines are in the reciprocal axes of the conventional cell, and run from Γ up to the wave that doubles the primitive cell. A point with * is interpolated, which is least sure for the lowest branches, and can make a real mode imaginary, or an imaginary one real. At ζ = 0 the longitudinal modes have their shift for that direction. The moments make some equivalent directions unlike. Each line is only one of those, and its indices don't say which.", "The remaining notes are on the crystal's structure and ground state.", "A non-collinear magnetic order, of which none was calculated, is likely to be lower.", "Without a U, the gap in r²SCAN of a compound with moments on an open d shell can be several times too narrow."]}, "run_times": {"this_property": ["r²SCAN single point, 114 runs (spin-polarised): from 47 s (16 atoms, 192 k-points) to 3.0 min (32 atoms, 96 k-points) on 16 vCPUs, summing to 3.2 h.", "PBEsol+U single point, 8 runs (16 atoms, spin-polarised): from 11 s to 22 s (both of those: 24 k-points, light settings) on 4 vCPUs (AMD EPYC), summing to 2.2 min.", "PBEsol+U single point, 2 runs (16 atoms, spin-polarised): 17 s (160 k-points) and 24 s (144 k-points) on 16 vCPUs (AMD EPYC).", "PBEsol+U search for the lowest filling of the orbitals, 2 runs (16 atoms, spin-polarised, light settings): 21 s (15 k-points) and 21 s (12 k-points) on 4 vCPUs (AMD EPYC).", "PBEsol+U relaxation (16 atoms, 64 k-points, spin-polarised, 5 steps): 21 s on 16 vCPUs (AMD EPYC).", "PBEsol+U single point with band energies, 2 runs (16 atoms, 144 k-points, spin-polarised): 22 s (bands at 41 k-points) and 38 s (bands at 142 k-points) on 16 vCPUs (AMD EPYC).", "PBEsol+U DFPT permittivity and Born charges with their ground state (16 atoms, 144 k-points, 256-point k-mesh for the density and further k-points of its own for the field's response, spin-polarised): 2.0 min on 32 vCPUs (AMD EPYC).", "phonopy, phonon spectrum and thermal properties from given force constants (8 atoms): 3 s on 4 vCPUs (AMD EPYC).", "phonopy, phonon spectrum and thermal properties from given force constants (8 atoms): 22 s on 1 vCPU (Intel Xeon).", "phonopy, phonon density of states from given force constants (8 atoms): 9 s on 1 vCPU (Intel Xeon).", "phonopy, phonon dispersion from given force constants (8 atoms): 1 s on 1 vCPU (Intel Xeon).", "Together these used 53 vCPU-hours."]}}